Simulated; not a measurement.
{"formula": "TiNiSn", "space_group": "F-43m", "property": "sound speeds, the Debye temperature, and rough estimates of the thermal conductivity", "method": {"name": "Christoffel's equation for sound, starting from the crystal as relaxed in MS2", "program": "VASP 6.6.1", "in_general": "The elastic constants, from strained cells in the ground state's own method, give the speeds and the Debye temperature. Cahill's model gives the conductivity of a glass, and Slack's formula a rough one for the crystal, with no scattering calculated and the anharmonicity guessed from Poisson's ratio. In our test on 51 measured crystals, with r²SCAN's elastic constants, Slack's was typically off by a factor of 2.6, either way. The ground state's own program gives the stresses. Our own scripts fit the elastic constants to them, and apply the published formulas."}, "structure": {"cell": {"a": 5.866}, "sites": [["Ti", "4a", 0, 0, 0], ["Ni", "4c", 0.25, 0.25, 0.25], ["Sn", "4b", 0.5, 0.5, 0.5]], "relaxed_in": "MS2", "starting_structure": "a calculated one from the Materials Project"}, "values": {"longitudinal_sound_speed_of_a_polycrystal_in_km/s": null, "shear_sound_speed_of_a_polycrystal_in_km/s": null, "Debye_mean_of_the_sound_speeds_in_km/s": null, "highest_sound_speed_in_any_direction_in_km/s": null, "lowest_sound_speed_in_any_direction_in_km/s": null, "acoustic_impedance_of_a_polycrystal_in_MRayl": null, "Debye_temperature_from_the_elastic_constants_in_K": null, "least_lattice_thermal_conductivity_at_300_K_by_Cahill's_model_in_W/(m_K)": null, "lattice_thermal_conductivity_at_300_K_by_Slack's_formula_in_W/(m_K)": null}, "notes_on_the_results": {"notes": ["Sound, from the elastic constants by VASP's MS2: not settled. The energy jumps in a strained cell, as it does where the electrons end in another state, so the stresses give no reliable elastic constants."]}, "run_times": {"this_calculation": ["The learned potential PET-OMat, finite-difference Hessian to precondition DFT's relaxation, 2 runs (3 atoms): 8 to 9 s each on 4 vCPUs (AMD EPYC).", "VASP, MS2 relaxation in a fixed cell for the elastic constants, 2 runs (3 atoms, 18×18×18 k-mesh, 3 steps): 4.1 to 4.8 h each on 16 vCPUs (Intel Xeon).", "Together these used 141 vCPU-hours."]}}